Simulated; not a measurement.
{"formula": "SnTe", "space_group": "Pm-3m", "property": "relaxed structure and formation energy", "method": {"name": "r²SCAN+rVV10", "program": "dft", "known_error": "On compounds with a large volume per atom in our tests, it missed measured formation enthalpies by 0.06 eV per atom and volumes by 1.7% on average. Its competing phases and elements may have used any of our builds. Put on one zero, their energies agreed within 0.13 meV per atom in nine of ten, but about one magnetic run in fifty ended in another state."}, "notes": ["A learned potential took the relaxation's first steps, and DFT finished it. No distortion of lower symmetry was looked for, except any that an order of spins or orbitals brings, so the crystal may be unstable against one.", "The values with spin–orbit coupling rest on a further run, with no atom moved. All the others leave it out.", "The hull is built from a list of measured and predicted phases of these elements, in the same method. Most of those were relaxed by a learned potential and then loosely by DFT, which in a few left the potential's cell as it was.", "The states at the Fermi level are averaged over about 0.1 eV.", "The formation energy is relative to grey Sn and trigonal Te.", "A real form can lie above another if it is made at high pressure or temperature. DFT can also misrank two forms, as r²SCAN puts rutile above anatase, and hcp Co above bcc."], "structure": {"cell": {"a": 3.855}, "sites": [["Sn", "1a", 0, 0, 0], ["Te", "1b", 0.5, 0.5, 0.5]], "relaxed_in": "r²SCAN+rVV10", "before_relaxation": {"source": "a calculated one from the Materials Project", "space_group": "Pm-3m", "cell": {"a": 3.905}, "sites": [["Sn", "1a", 0, 0, 0], ["Te", "1b", 0.5, 0.5, 0.5]]}}, "values": {"formation_energy_eV_per_atom": 0.003, "energy_above_hull_meV_per_atom": 286, "cohesive_energy_eV_per_atom": 2.98, "band_gap_eV": 0.0, "states_at_fermi_level_per_eV_per_atom": 0.7, "unenhanced_sommerfeld_coefficient_mJ_per_K2_per_mol_of_atoms": 1.65, "density_g_per_cm3": 7.14, "volume_Å3_per_atom": 28.65, "magnetic_order": "none", "formation_energy_with_spin_orbit_eV_per_atom": 0.009, "band_gap_with_spin_orbit_eV": 0.0, "states_at_fermi_level_with_spin_orbit_per_eV_per_atom": 0.75, "dimensions_of_bonding": 3, "is_polar": false, "nearest_neighbours_Å": {"Sn–Te": 3.34}, "neighbours": {"Sn": "8 Te at 3.34 Å [SnTe₈ cube]", "Te": "8 Sn at 3.34 Å"}, "shortest_distances_of_other_pairs_Å": {"Sn–Sn": 3.86}, "lowest_mixture_of_other_formulas": [{"formula": "Sn7Te8", "space_group": "R3m", "share_of_atoms": 0.938, "formation_energy_eV_per_atom": -0.26, "structure_is_from": "our own calculations"}, {"formula": "Sn", "share_of_atoms": 0.062}], "energy_above_that_mixture_meV_per_atom": 247}, "measured": ["Measured on SnTe (rock salt): band gap 0.18 eV (300 K, direct).", "Measured on SnTe (rock-salt, Fm-3m): band gap 0.3 eV (0 K, direct).", "Measured on SnTe (NaCl type, Fm-3m): band gap 0.18 eV (300 K).", "Measured on SnTe (Fm-3m): cohesive energy 568 kJ/mol (heats of formation).", "Measured on SnTe (cubic, Fm-3m): density 6.445 g/cm³ (298 K).", "Measured on SnTe (Fm-3m): density 6.5 g/cm³.", "Measured on SnTe (cubic, Fm-3m): formation enthalpy -61.1 kJ/mol.", "Measured on SnTe (Fm-3m): formation enthalpy -14.5 kcal/mol (298 K).", "Measured on SnTe (Fm-3m): formation enthalpy -0.314 eV per atom (give or take 0.043, at 298 K, by mass spectrometry of the vapour).", "Measured on SnTe (Fm-3m): volume 31.55 Å³/atom (diffraction).", "Measured on SnTe (Fm-3m): volume 31.11 Å³/atom (diffraction)."], "notes_on_the_results": {"notes": ["Through its 8 Te, Sn shares faces with 6 Sn, edges with 12 Sn, and corners with 8 Sn.", "The crystal lies 286 meV per atom above another structure of this formula, a measured one (COD 4031692) in space group Fm-3m. That structure has a formation energy of −0.283 eV per atom and 31.8 Å³ per atom, and is listed with 2 atoms in its primitive cell. On its own mesh of k-points, that structure's gap is 0.5 eV in r²SCAN+rVV10 (a full calculation, which looks between those k-points, may find it up to 1 eV narrower, or closed).", "The relaxed crystal is itself among the listed phases, one from the Materials Project, and the Materials Project or the COD lists a sample in its space group.", "No moments survive from a start with parallel spins."]}, "run_times": {"relaxation_and_ground_state": ["r²SCAN+rVV10 single point, 3 runs (2 atoms): from 4 s (256 k-points, spin-polarised) to 4 s (11×11×11 k-mesh, light settings) on 4 vCPUs (AMD EPYC), summing to 12 s.", "r²SCAN+rVV10 relaxation, 2 runs (2 atoms, 5 steps): 5 s (1,458 k-points) and 7 s (3,456 k-points) on 4 vCPUs (AMD EPYC).", "r²SCAN+rVV10 single point with band energies (2 atoms, 686 k-points, bands at 140 k-points): 5 s on 4 vCPUs (AMD EPYC).", "r²SCAN+rVV10 single point with density of states (2 atoms, 2,916 k-points): 6 s on 4 vCPUs (AMD EPYC).", "r²SCAN+rVV10+SOC single point with density of states (2 atoms, 2,916 k-points): 7 s on 16 vCPUs (AMD EPYC).", "Together these used 4.2 vCPU-minutes."]}}